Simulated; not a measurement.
{"formula": "Al2CS", "space_group": "I-42d", "property": "Pockels effect", "method": {"name": "r²SCAN perturbation theory for χ⁽²⁾, the Raman tensors, the Born charges and the vibrations at Γ, in a clamped cell at 0 K and at low optical frequency", "program": "The DFT code, with our own scripts for combining those by Veithen, Gonze and Ghosez's formula", "known_error": "In our tests on ten bulk crystals with gaps over 1.5 eV in r²SCAN, a main entry was typically 16% from the measured one and 0.6 to 1.3 times it, but three or four times off against films of AlN and GaN, and other entries were rougher."}, "notes": ["r is in Voigt's notation, with x, y and z along a, b and c. Symmetry gives the entries that aren't listed, and all change sign in the inverted crystal.", "Each largest value is over all polarisations of the light and directions of the field. The field's sense, which isn't given, is the one that makes r positive, and its parts' signs follow that.", "A field E changes the refractive index n by −n³rE/2.", "The remaining notes are on the crystal's structure and ground state.", "The gap in r²SCAN is typically 20 to 30% too narrow, by our tests."], "values": {"largest_r_pm_per_V": 0.85, "largest_n3r_pm_per_V": 12.5, "largest_n3r_over_the_permittivity_along_the_field_pm_per_V": 1.3, "of_the_largest_r": {"light_polarised": "at θ = 55° from z and φ = 45° from x", "field": "at θ = 53° from z and φ = 45° from x", "electrons_part_pm_per_V": 1.13, "ions_part_pm_per_V": -0.28, "clamped_permittivity_along_the_field": 9.88, "vibrations_that_give_most": [{"frequency_cm-1": 656, "part_pm_per_V": -0.11, "kinetic_energy": "91% on C"}, {"frequency_cm-1": 767, "part_pm_per_V": -0.1, "kinetic_energy": "75% on C and 25% on Al"}, {"frequency_cm-1": 728, "part_pm_per_V": -0.09, "kinetic_energy": "76% on C and 24% on Al"}]}, "of_the_largest_n3r_over_the_permittivity": {"light_polarised": "at θ = 66° from z and φ = 45° from x", "field": "at θ = 33° from z and φ = 45° from x", "refractive_index": 2.464, "r_pm_per_V": 0.82, "electrons_part_pm_per_V": 1.07, "ions_part_pm_per_V": -0.25, "clamped_permittivity_along_the_field": 9.37, "vibrations_that_give_most": [{"frequency_cm-1": 767, "part_pm_per_V": -0.17, "kinetic_energy": "75% on C and 25% on Al"}, {"frequency_cm-1": 297, "part_pm_per_V": 0.11, "kinetic_energy": "52% on S, 37% on Al and 11% on C"}]}, "r_pm_per_V": {"r63": 0.74, "r41": 0.73}, "electrons_parts_pm_per_V": {"r63": 0.95, "r41": 1.0}, "ions_parts_pm_per_V": {"r63": -0.2, "r41": -0.27}, "refractive_indices_for_light_polarised": {"across c": 2.475, "along c": 2.411}}, "structure": {"cell": {"a": 5.015, "c": 9.681}, "sites": [["Al", "8d", 0.1762, 0.25, 0.125], ["C", "4a", 0, 0, 0], ["S", "4b", 0, 0, 0.5]], "relaxed_in": "r²SCAN", "starting_structure": "a calculated one from the Open Quantum Materials Database"}, "ground_state": {"method": "r²SCAN", "program": "dft", "energy_above_hull_meV_per_atom": 0, "magnetic_order": "none"}, "notes_on_the_results": {"notes": ["The electrons' response keeps r²SCAN's own gap, which is about 2.1 eV on its k-mesh, though a mesh can miss the band edges. The cell is clamped, as above its acoustic resonances, so the part that a piezoelectric strain adds is left out.", "The product n³r is largest for about the same light and field as r."]}, "run_times": {"this_property": ["r²SCAN DFPT Raman tensors and χ⁽²⁾ with their ground state (8 atoms, 5×5×5 k-mesh, 8×8×8 k-mesh for the field's response in a reduced basis): 2.7 min on 16 vCPUs (AMD EPYC).", "r²SCAN DFPT Γ-point phonons, permittivity and Born charges with their ground state (8 atoms, 128 k-points, 128-point k-mesh for the field's response in a reduced basis): 1.7 min on 16 vCPUs (Intel Xeon).", "Together these used 70 vCPU-minutes."]}}